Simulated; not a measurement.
{"formula": "Ba2AuAs", "space_group": "R3m", "property": "band gap under pressure", "method": {"name": "r²SCAN+rVV10, from cells of slightly less and more volume with the shape and atoms relaxed, at 0 K", "program": "dft", "known_error": "In our tests of r²SCAN on nine mostly stiff crystals without moments, the gap's dE/d ln V was on average 1.0 eV from the measured one and its dE/dP 7 meV per GPa, though a soft crystal's error per GPa can be many times that."}, "notes": ["The slopes leave out spin–orbit coupling, which can change them."], "caution": "Some of these results are doubtful; see the notes after them.", "structure": {"cell": {"a": 4.675, "c": 23.575}, "sites": [["Ba", "3a", 0, 0, 0], ["Ba", "3a", 0, 0, 0.1843], ["Au", "3a", 0, 0, 0.4267], ["As", "3a", 0, 0, 0.5915]], "relaxed_in": "r²SCAN+rVV10", "starting_structure": "a calculated one from the Alexandria database"}, "values": {"gap_slope_with_pressure_meV_per_GPa": -8.7, "gap_slope_with_log_volume_eV": 0.24, "least_direct_gap_slope_with_log_volume_eV": -0.19, "hydrostatic_bulk_modulus_GPa": 27.7}, "ground_state": {"method": "r²SCAN+rVV10", "program": "dft", "energy_above_hull_meV_per_atom": 122, "band_gap_eV": 0.8, "band_gap_with_spin_orbit_eV": 0.74, "magnetic_order": "none"}, "notes_on_the_results": {"notes": ["With 2% less and more volume (steps of 0.02 in ln V), and the shape and atoms relaxed, the pressure changes by +0.58 and −0.53 GPa, which is a bulk modulus of 27.7 GPa. Each 1% of volume changes a by 0.32% and c by 0.37%.", "The r²SCAN+rVV10 gap changes by −2 meV when squeezed and by +8 meV when stretched, so dE/d ln V is 0.24 eV and dE/dP is −8.7 meV per GPa. The two sides differ, so that slope is rough.", "The least direct gap changes by +7 meV when squeezed and by −1 meV when stretched, so its dE/d ln V is −0.19 eV and its dE/dP is 6.9 meV per GPa. The two sides differ, so that slope is rough.", "A slope of under 1 eV in the volume is within the method's error, so even its sign is unsure.", "The remaining notes are on the crystal's structure and ground state.", "Another structure of this formula, one from the Materials Project in space group Fm-3m, lies 106 meV per atom below the crystal.", "At its size, the gap in r²SCAN+rVV10 is typically 20 to 40% too narrow, by our tests, and can be under half the real one."]}, "run_times": {"this_property": ["r²SCAN+rVV10 relaxation in a fixed cell, 5 runs (4 atoms, 256 k-points): from 26 s (1 step) to 59 s (3 steps) on 4 vCPUs (Intel Xeon), summing to 3.6 min.", "r²SCAN+rVV10 single point with band energies, 3 runs (4 atoms, 196 k-points): from 18 s (bands at 26 k-points) to 25 s (bands at 39 k-points) on 4 vCPUs (Intel Xeon), summing to 61 s.", "Together these used 19 vCPU-minutes."]}}